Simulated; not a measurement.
{"film": "amorphous Sn–Zn oxide (Sn:Zn = 1:2)", "atoms_in_a_cell": {"Sn": 22, "Zn": 44, "O": 88}, "method": "Plane-wave PAW calculations in our DFT code, on periodic amorphous cells of 52 to 72 metal atoms, which a learned potential quenched and r²SCAN relaxed. The other methods are single points there, and the nuclei are at rest. DD-PBE0 has 1/ε∞ of exact exchange, and HISS is a double range-separated hybrid. DD-RSH-CAM has Thomas and Fermi's range here, counting any filled outer d shells, which isn't fitted to ε(q) as the published method's is. In the gaps that share is 0.269 and that range 1.29 Å⁻¹, while for ε∞ DD-PBE0's share is 1.11 over r²SCAN's ε∞ of the cell. The structures are from the one k-point (¼, ¼, ¼), and the levels and masses from a 2×2×2 mesh that includes Γ. Permittivities are by perturbation theory, with the field on a shifted 2×2×2 mesh in r²SCAN, and at that one k-point in DD-PBE0, which lowered a hybrid's ε∞ by 1% in a cell of InGaZnO₄. The middle of the smooth cutoff is at 540 eV, or 510 in the hybrids and 570 in TASK, and the ageing's trials were at 330.", "film's_making": "The film is modelled by 6 cubic and periodic cells of 154 atoms, with no surface and no hydrogen of their own. They're fully oxidised (Sn at +4, Zn at +2), so no cation dopes them, and they have no carriers. A learned potential cooled each from a melt, at 30 K/ps from 1,900 to 700 K, at no pressure. Its cations began mixed at random, and cells so small can't show whether they would separate. 1 more of this film's cells was dropped for beginning to crystallise. r²SCAN relaxed the cells to zero pressure, though a cube keeps a shear stress, mostly of 1 to 2 GPa, and aged them: it put a vacancy (neutral, and +2) or a proton at each O, or a hydride beside each metal atom, relaxed, undid that and relaxed again, and kept forms that were over 0.04 eV lower with no O–O or metal–metal bond. A wider search can still find lower ones. A sputtered or ALD film isn't made so, and its structure may differ.", "definitions": "The gap is from the highest filled level to the lowest empty one. The former is a localised tail state, so it isn't a Tauc gap. An edge's zero is the electrostatic potential within 0.5 Å of the O nuclei, less the free atom's, as a mean. It depends on the PAW datasets, so only changes between films in one method mean anything. Those aren't band offsets, since the zero moves with O's neighbours, as a core level does. The mass is the mean of three at the conduction band's minimum, with no carriers. The ions' part is harmonic and at fixed strain, and one soft mode can raise it greatly, so a film's is its cells' median. A metal atom is bonded to each O within 2.6 Å for Sn and 2.5 Å for Zn. The number of atoms that a state is spread over is the inverse of the sum of their shares' squares. Bragg strength is the mean of the three largest |⟨exp(ik·r)⟩|², and crystal-like atoms are counted by Steinhardt's q₆, each for the more ordered of the cations and the anions. A cell that passed 0.35 or 25% was dropped.", "known_errors": "The following tests are of the same methods in amorphous In–Ga–Zn oxides, and not in this film. In one cell of InGaZnO₄, Γ alone gave gaps within 0.05 eV (1.1%) of this mesh's in r²SCAN, TASK, HSE06, PBE0, DD-RSH-CAM and G₀W₀, and finer meshes raised r²SCAN's ε∞ by 0.4%. G₀W₀'s gap there, at Γ, was 21% wider from HSE06 than from r²SCAN. Before any ageing, eight cells of InGaZnO₄ that were three times as large had mean gaps at Γ 11 ± 4% narrower in r²SCAN and 7 ± 2% in HSE06 than eight of 168 atoms (with standard errors). So the gap isn't converged in size, probably since a larger cell holds a deeper tail state. In r²SCAN those cells were 1.3 ± 0.8% denser, and their mean bonds 0.1 to 0.2% longer. For ten cells drawn at random across the films, r²SCAN in VASP (at 600 eV, with its own PAW datasets) gave gaps at Γ 1.2 to 2.7% narrower than our DFT code's, and pressures of 0.8 to 1.1 GPa, which our DFT code's stiffnesses turn into 0.8 to 1.2% more volume. With harder datasets, at 750 eV and Γ alone, one of them had −0.6 GPa.", "lab_check": "Measured amorphous oxides with Sn, Si or Mg were compared with the nearest of our films, or with a mean of two. Films with W, Al, Hf or any other added cation weren't checked, nor were any masses, edges or permittivities. Four densities, of In–Si and In–Sn oxides, were 7.2% off in r²SCAN (root mean square), and their changes by 60% of the measured ones, which misses our bars of 5 and 50%. In–Si's three were 5 to 9% too high and In–Sn's 4% too low, but they were measured in different ways. With no bar set, ours were 16 and 21% denser than an ALD Sn–Zn oxide and SnO₂ from solution. The peaks of nine In–O, Sn–O and Zn–O bond lengths were 0.8% off (root mean square), within our bar of 2%. Against six measured gaps of oxides with Sn or Mg, HSE06's were 17 to 45% too narrow (31% on average), which misses our bar of 15%, r²SCAN's 63% and TASK's 36%, while DD-RSH-CAM's were on average 18% too wide. HISS's and DD-PBE0's were 12 and 15% off, either way (root mean squares). No method gave the changes from film to film better than guessing none, though the papers' ways of reading a gap differ by about as much as their films do. A measured gap is an extrapolated onset, which leaves out the tail states that set these.", "cell": 5, "structure_in_r²SCAN": {"cube's_side_Å": 12.6214, "positions_Å": ["Sn 3.135 5.777 9.123", "Sn 6.164 4.540 7.392", "Sn 5.706 6.921 2.850", "Sn 10.592 8.392 7.101", "Sn 0.403 6.622 11.732", "Sn 2.556 8.290 4.340", "Sn 1.780 3.851 3.804", "Sn 2.581 1.516 11.143", "Sn 7.617 9.548 7.903", "Sn 7.210 12.114 5.359", "Sn 2.862 11.347 8.882", "Sn 9.606 7.252 10.175", "Sn 1.459 0.946 6.321", "Sn 11.259 5.720 4.606", "Sn 12.577 1.289 3.401", "Sn 9.651 3.348 2.332", "Sn 9.376 4.733 7.540", "Sn 11.561 9.154 3.623", "Sn 9.463 0.738 10.364", "Sn 4.612 3.554 2.189", "Sn 7.510 2.368 0.181", "Sn 4.894 8.804 0.631", "Zn 7.427 7.332 5.893", "Zn 4.621 3.867 11.344", "Zn 12.227 5.821 8.534", "Zn 7.678 11.453 12.503", "Zn 12.077 5.283 1.609", "Zn 1.485 11.202 4.357", "Zn 9.929 4.011 10.633", "Zn 5.221 0.435 0.855", "Zn 2.882 11.279 12.275", "Zn 5.396 9.849 10.596", "Zn 7.124 4.560 4.385", "Zn 0.310 11.632 1.403", "Zn 12.491 10.923 8.174", "Zn 8.880 0.914 7.552", "Zn 0.500 9.906 10.857", "Zn 1.496 8.329 7.742", "Zn 8.811 7.030 2.745", "Zn 7.057 2.809 9.680", "Zn 4.357 8.409 7.349", "Zn 4.636 2.285 5.458", "Zn 4.089 1.934 8.434", "Zn 3.949 5.623 5.559", "Zn 10.002 10.255 10.433", "Zn 2.866 8.362 10.683", "Zn 11.947 2.099 0.313", "Zn 1.703 3.737 7.033", "Zn 9.068 11.018 2.821", "Zn 2.653 6.308 1.541", "Zn 12.570 12.514 10.912", "Zn 10.804 11.739 5.655", "Zn 4.009 11.086 5.816", "Zn 9.541 2.170 5.108", "Zn 7.880 8.550 12.350", "Zn 11.346 2.460 8.016", "Zn 6.315 12.264 8.855", "Zn 5.103 10.579 3.304", "Zn 5.969 6.758 10.508", "Zn 10.062 0.095 0.827", "Zn 3.265 0.496 3.278", "Zn 8.203 5.687 0.170", "Zn 1.467 9.037 1.229", "Zn 7.096 1.438 3.260", "Zn 10.846 8.648 0.726", "Zn 1.803 3.541 0.635", "O 7.689 12.163 3.422", "O 11.111 3.697 0.978", "O 9.178 0.305 5.727", "O 7.530 11.496 7.260", "O 8.200 4.062 1.085", "O 9.514 2.783 6.949", "O 11.746 0.570 1.685", "O 1.417 11.962 7.508", "O 7.796 5.336 6.270", "O 9.720 6.655 8.191", "O 6.045 2.181 1.748", "O 7.341 6.799 4.035", "O 8.733 8.750 6.354", "O 3.423 2.896 10.054", "O 7.596 7.603 10.583", "O 0.704 9.420 4.526", "O 12.315 9.742 1.760", "O 4.810 5.368 10.151", "O 11.026 0.754 11.716", "O 3.122 2.195 6.771", "O 0.991 2.770 2.267", "O 1.197 8.486 11.931", "O 9.447 9.073 8.923", "O 5.741 8.939 2.452", "O 5.808 10.746 5.129", "O 2.140 6.312 10.800", "O 2.827 12.534 5.178", "O 6.655 10.403 9.400", "O 1.023 2.298 4.812", "O 10.486 10.743 4.031", "O 3.239 9.828 0.879", "O 4.471 5.633 7.499", "O 8.934 1.582 1.458", "O 10.062 8.419 2.499", "O 1.395 12.473 2.825", "O 0.984 2.338 11.951", "O 10.897 2.436 3.731", "O 4.420 0.097 8.948", "O 2.678 7.898 6.259", "O 11.690 6.769 10.236", "O 9.924 5.346 3.162", "O 1.711 0.142 10.030", "O 1.827 7.697 2.595", "O 4.495 6.896 1.200", "O 4.290 7.071 4.288", "O 2.243 4.769 5.480", "O 6.795 0.521 12.360", "O 3.926 10.312 7.533", "O 5.471 4.150 5.500", "O 12.487 0.032 5.125", "O 9.239 11.002 0.959", "O 12.329 7.596 7.632", "O 11.688 6.894 0.576", "O 3.589 0.437 12.415", "O 9.793 8.702 11.695", "O 3.524 10.407 10.596", "O 3.688 2.441 3.620", "O 7.746 1.008 9.153", "O 9.353 5.632 11.319", "O 11.214 10.300 6.908", "O 1.366 9.834 9.041", "O 11.052 7.671 5.034", "O 4.758 8.117 11.339", "O 7.738 4.500 8.764", "O 5.948 4.907 2.762", "O 3.093 4.822 2.666", "O 3.202 7.752 8.829", "O 8.251 3.037 3.850", "O 6.444 3.351 11.442", "O 5.780 2.779 8.155", "O 11.727 10.947 10.021", "O 0.494 2.276 7.482", "O 6.428 9.913 12.424", "O 6.291 8.139 7.298", "O 8.790 11.615 10.885", "O 3.745 3.392 0.384", "O 0.165 5.222 3.494", "O 11.052 5.003 6.371", "O 4.696 12.214 2.438", "O 10.863 4.171 8.961", "O 1.206 5.382 0.556", "O 8.942 2.486 11.190", "O 1.449 5.105 8.343", "O 3.296 10.100 4.152", "O 10.539 0.815 8.716", "O 0.912 11.341 12.248", "O 7.559 7.169 1.156", "O 6.247 1.229 5.121"], "greatest_shear_stress_from_being_held_cubic_GPa": 2.0}, "network_in_r²SCAN": {"percent_of_atoms_by_their_number_of_bonds": {"Sn": {"4": 9, "5": 45, "6": 45}, "Zn": {"3": 9, "4": 80, "5": 11}, "O": {"2": 1, "3": 62, "4": 36}}, "bonds'_quartiles_Å": {"Sn–O": [2.0, 2.037, 2.096], "Zn–O": [1.941, 1.979, 2.022]}, "percent_of_linked_polyhedra_that_share": {"a corner": 85, "an edge": 15, "a face": 0}, "radius_of_a_cell's_widest_void_to_the_nuclei_Å": 2.5, "Bragg_strength": 0.15, "percent_of_crystal-like_atoms": 1, "mean_Bader_charges_e": {"Sn": 2.51, "Zn": 1.32, "O": -1.29}}, "edge_states_in_HSE06": {"highest_filled": {"atoms_that_it_is_spread_over": 3, "percent_on": {"Sn": 1, "Zn": 14, "O": 85}}, "lowest_empty": {"atoms_that_it_is_spread_over": 128, "percent_on": {"Sn": 22, "Zn": 27, "O": 52}}}, "warnings_on_these_values": ["DD-PBE0's ε∞: coarse_field_mesh"], "values": {"gap, in eV": {"r²SCAN": 1.12, "TASK": 2.0, "HSE06": 2.26, "HISS": 3.18, "DD-PBE0": 3.14, "DD-RSH-CAM": 3.97}, "valence edge against a reference at the O atoms, in eV": {"r²SCAN": -9.96, "TASK": -10.43, "HSE06": -10.8, "HISS": -11.85, "DD-PBE0": -11.36, "DD-RSH-CAM": -12.2}, "conduction edge against a reference at the O atoms, in eV": {"r²SCAN": -8.84, "TASK": -8.42, "HSE06": -8.55, "HISS": -8.67, "DD-PBE0": -8.21, "DD-RSH-CAM": -8.23}, "electron's effective mass, in m₀": {"r²SCAN": 0.24, "TASK": 0.307, "HSE06": 0.273}, "optical permittivity ε∞": {"r²SCAN": 4.09, "DD-PBE0": 3.56}, "ions' part of the static permittivity": {"r²SCAN": 7.4}, "density, in g/cm³": {"r²SCAN": 5.7}, "mean Sn–O bond, in Å": {"r²SCAN": 2.058}, "mean Zn–O bond, in Å": {"r²SCAN": 1.99}, "mean number of bonds of Sn": {"r²SCAN": 5.36}, "mean number of bonds of Zn": {"r²SCAN": 4.02}, "mean number of bonds of O": {"r²SCAN": 3.35}}, "ageing_in_r²SCAN": {"trials": 994, "distinct_lower_forms_found,_summed_over_their_rounds": 8, "lower_forms_taken": 5, "each_cell's_fall_in_energy_eV": [0.97], "like_trials_afterwards_at_random_sites": 24, "falls_of_over_0.04_eV_in_those": []}, "note_on_the_runs": "A run of the ageing, or of its test, holds up to about 50 relaxations, of which only the longest gives the steps and atoms below. A figure in a warning there is one run's.", "run_times": ["anneals by molecular dynamics, and relaxations with a learned potential, and not DFT, 3 runs (154 atoms): 71 to 653 s each on one shared H100.", "r²SCAN relaxation of the atoms and the volume, in our DFT code, 4 runs (154 atoms): 37 to 168 s each on 16 vCPUs (AMD EPYC, Intel Xeon).", "rough r²SCAN relaxations that age the cell, in our DFT code, 332 runs (153 to 155 atoms): 179 to 1,891 s each on 8 vCPUs (AMD EPYC, Intel Xeon).", "r²SCAN relaxations of the ageing's lower forms, in our DFT code, 3 runs (154 atoms): 34 to 562 s each on 16 vCPUs (AMD EPYC, Intel Xeon).", "permittivities by perturbation theory, in r²SCAN and then DD-PBE0, in our DFT code (154 atoms): 72 s on one H100.", "single points in r²SCAN, TASK, HSE06, HISS, DD-PBE0, DD-RSH-CAM, with the search for lower states, in our DFT code (154 atoms): 162 s on one H100.", "effective masses by perturbation theory, in r²SCAN, TASK and HSE06, in our DFT code (154 atoms): 23 s on one H100.", "r²SCAN relaxations that test the cell's ageing, in our DFT code (155 atoms): 1,288 s on 16 vCPUs (AMD EPYC)."]}